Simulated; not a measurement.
{"material": "amorphous Al₇₆Y₁₂Zr₁₂ oxide", "nominal_atomic_percent": {"Al": 29.69, "O": 60.94, "Y": 4.69, "Zr": 4.69}, "how_its_cells_were_made": "The learned potential PET-MAD-S 1.6 cooled 6 melts of about 99 atoms (starting temperature 3200 to 3600 K) at 70 to 78 K/ps, with its pressure corrected to DFT's, to 45% of their starting temperature, and then to 300 K in a few ps. VASP, in r²SCAN+rVV10 without spin, then relaxed each glass's atoms and volume at 0 K. Springs kept the hot anions from pairing. So fast a quench leaves more disorder than a real glass has, and the composition may really crystallise or unmix.", "cell": "Number 5 of 6. One cell's values scatter about the glass's.", "atoms_in_the_cell": {"Al": 29, "O": 59, "Y": 5, "Zr": 4}, "structure": {"method": "A learned potential's quench, last relaxed in r²SCAN+rVV10 by our DFT code.", "cubic_cell_side_angstrom": 10.495, "positions_angstrom": {"Al": [[5.16, 4.48, 0.96], [7.66, 8.87, 0.15], [9.51, 4.62, 3.06], [9.5, 2.46, 6.57], [4.32, 2.14, 9.8], [9.02, 2.68, 9.67], [2.47, 8.87, 1.22], [1.01, 2.23, 4.0], [5.77, 4.05, 8.24], [1.29, 6.25, 4.79], [1.27, 3.47, 10.11], [4.37, 8.71, 6.53], [4.02, 6.24, 8.08], [2.68, 4.74, 2.29], [6.28, 6.98, 2.33], [8.5, 2.06, 3.72], [6.93, 7.76, 4.75], [7.69, 4.95, 5.79], [8.5, 9.42, 3.14], [6.46, 4.1, 3.4], [5.09, 8.57, 9.63], [8.01, 10.48, 6.04], [7.47, 0.6, 8.92], [3.39, 10.33, 3.79], [6.82, 7.0, 7.38], [2.56, 6.38, 0.13], [1.56, 6.95, 7.27], [9.89, 4.91, 7.99], [3.8, 2.63, 3.66]], "O": [[6.3, 7.67, 0.67], [10.15, 8.91, 2.64], [0.04, 5.91, 3.63], [2.68, 5.77, 3.76], [4.92, 2.76, 0.84], [4.61, 4.09, 3.05], [2.08, 0.85, 7.6], [9.23, 0.61, 3.15], [7.01, 10.49, 7.38], [2.8, 2.89, 9.46], [1.13, 7.76, 5.64], [8.12, 4.44, 4.08], [5.42, 7.1, 8.63], [4.01, 0.5, 10.3], [6.91, 5.15, 7.46], [8.92, 9.94, 9.61], [3.49, 3.28, 5.27], [8.37, 1.67, 5.45], [1.29, 8.72, 8.07], [2.47, 6.26, 8.87], [0.59, 2.24, 5.77], [7.0, 2.45, 2.89], [5.51, 6.91, 3.91], [7.55, 9.5, 4.64], [10.04, 2.97, 3.31], [4.29, 4.66, 7.39], [5.49, 2.36, 8.51], [3.83, 5.62, 1.14], [7.89, 6.72, 5.82], [7.92, 7.58, 8.61], [7.73, 1.7, 10.39], [3.56, 7.07, 6.58], [1.52, 7.34, 1.2], [9.04, 7.7, 0.31], [6.35, 9.85, 9.89], [7.82, 7.62, 3.05], [9.16, 5.3, 1.51], [9.57, 9.73, 6.61], [0.69, 3.85, 8.46], [10.48, 2.34, 0.14], [3.49, 9.69, 5.42], [5.8, 4.77, 9.85], [6.02, 4.47, 5.14], [1.4, 10.0, 0.36], [7.73, 9.9, 1.6], [6.51, 5.23, 1.9], [5.96, 8.1, 6.25], [1.74, 5.31, 6.24], [3.5, 8.19, 10.42], [1.59, 4.78, 0.77], [1.8, 0.66, 4.01], [8.83, 4.38, 9.32], [10.37, 6.59, 7.94], [4.52, 1.1, 3.31], [2.21, 3.1, 2.95], [4.17, 9.3, 8.17], [3.43, 9.16, 2.56], [8.95, 1.84, 8.12], [9.19, 4.2, 6.52]], "Y": [[6.01, 0.94, 1.45], [9.95, 0.34, 1.04], [2.35, 3.12, 7.18], [7.71, 5.86, 10.36], [1.25, 10.03, 5.95]], "Zr": [[10.13, 7.12, 1.89], [2.58, 10.17, 9.09], [9.65, 8.57, 8.25], [4.15, 5.27, 5.17]]}}, "density": {"method": "The volume that VASP's r²SCAN+rVV10 gave after the learned potential's quench.", "known_error": "It was 4% from the measured density (root mean square) in 45 oxide glasses and dense films.", "g_per_cm3": 3.64}, "thermal_conductivity": {"method": "Calculated by the harmonic theory of Allen and Feldman, in r²SCAN+rVV10 without spin, by our plane-wave PAW DFT code. That relaxed the cell's atoms again at its volume, to 0.003 eV/Å, and found its force constants by perturbation theory, at 500 eV and Γ. They were interpolated to 4×4×4 wavevectors, with the long-ranged forces of the Born charges. A mode's diffusivity sums its couplings to the others by the heat flux, and we gave that sum's delta function a Gaussian's standard deviation of 1.4 meV, which is four spacings of the lower half of the modes. The modes have Bose–Einstein statistics, and the structure is frozen at every temperature. Anharmonicity, the long free paths of sound waves, any electrons' heat and a film's interfaces are left out.", "known_error": "It usually reads low, and it failed its check on films. For about 55 bulk oxide glasses at room temperature, it gave a median 0.8 of the measured value, and 0.65 to 1.1 for eight in ten. About a quarter of those were measured as diffusivities, which we multiplied by our own heat capacities. For 19 oxide and nitride films the median was 0.8 too, but that range was 0.5 to 1.6, and it predicted the changes between one laboratory's films no better than assuming none. In–Zn and In–Ga–Zn oxides read 0.45 to 0.75, and no oxide of Hf or Zr could be checked. Other temperatures are nearly unchecked, and the cold values can be much lower still, as Si₃N₄'s was at 100 K.", "cautions": ["Some of these results are doubtful; see the notes after them."], "at_300_k_w_per_m_k": 1.14, "along_x_y_and_z_at_300_k_w_per_m_k": [1.09, 1.12, 1.21], "by_temperature_w_per_m_k": {"100 K": 0.49, "150 K": 0.727, "200 K": 0.907, "250 K": 1.04, "300 K": 1.14, "400 K": 1.26, "500 K": 1.34, "600 K": 1.38}, "notes_on_the_results": {"cautions": ["In this cell, some interpolated modes away from Γ are imaginary, and are left out."]}}, "dielectric_response": {"method": "Perturbation theory in r²SCAN+rVV10 by our DFT code, on a shifted 2×2×2 mesh, with the ions' part from the harmonic modes at Γ. One soft mode can dominate that part in a cell.", "known_error": "These weren't themselves checked against measurements. In 356 oxide cells both constants were a median 2% above those of a method in VASP, whose static constant erred by about 25% against measured oxides. That one was 1.6 to 1.8 times too high for five of nine films with much La or Zr, and only 0.4 to 0.6 of the four highest measured constants, those of Nb₂O₅, SrTa₂O₆, LaLuO₃ and a bismuth borate.", "electronic_dielectric_constant": 3.09, "static_dielectric_constant": 12.1, "mean_born_charges_e": {"Al": 2.73, "O": -1.97, "Y": 3.74, "Zr": 4.53}}, "run_times": ["r²SCAN+rVV10 relaxation, perturbation theory with a field and Allen–Feldman sums in our DFT code (97 atoms): 363 s on 16 vCPUs (AMD EPYC)."]}